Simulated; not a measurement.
{"formula": "Li3Mg2IrO6", "space_group": "C2/m", "property": "refractive index and optical absorption", "method": {"name": "r²SCAN by independent particles, moved to HSE06's gap, without excitons, local fields, phonons or spin–orbit coupling", "program": "our DFT code", "known_error": "In our test on PbTe, whose gap spin–orbit coupling nearly closes, this method falsely made it a solar cell of 28% efficiency."}, "notes": ["Spin–orbit coupling, which is left out, may change the gap and this spectrum.", "The onsets share the error of HSE06's gap. In our one test on a magnet of a 4d or 5d metal HSE06's gap was about 2 eV wider than the measured one, and in 44 magnetic insulators of 3d metals it missed by 0.7 eV on average.", "The remaining notes are on the crystal's structure and ground state.", "The ground state's two gaps alone don't show whether spin–orbit coupling has inverted the bands.", "With spin–orbit coupling a gap in r²SCAN is usually too narrow, unless the bands are inverted, so it needn't be nearer the real one than the gap without.", "The magnetic orders were compared without spin–orbit coupling, which is strong on Ir, and can change which is lowest.", "r²SCAN can choose the wrong magnetic order, or give one to a crystal that really has none."], "caution": "Some of these results are doubtful; see the notes after them.", "values": {"refractive_index_at_long_wavelengths": 2.6, "electronic_permittivity": 6.93, "refractive_index_at_589_nm": 1.05, "refractive_index_at_589_nm_by_polarisation": {"along b": 0.12, "along a": 0.27, "perpendicular to the ab plane": 2.78}, "birefringence_at_long_wavelengths": 0.978, "birefringence_at_589_nm": 2.661, "abbe_number": null, "onset_of_direct_absorption_at_1_per_μm_eV": 1.6, "onset_above_band_gap_eV": 0.03, "onset_of_direct_absorption_at_10_per_μm_eV": 1.6, "direct_absorption_at_589_nm_per_μm": null, "efficiency_of_an_ideal_solar_cell_0.5_μm_thick_by_direct_absorption_percent": 29.1}, "structure": {"cell": {"a": 5.121, "b": 8.94, "c": 5.092, "beta": 109.22}, "sites": [["Li", "2a", 0, 0, 0], ["Li", "4g", 0, 0.331, 0], ["Mg", "4h", 0, 0.1691, 0.5], ["Ir", "2d", 0, 0.5, 0.5], ["O", "4i", 0.2592, 0, 0.7254], ["O", "8j", 0.2377, 0.3388, 0.7341]], "relaxed_in": "r²SCAN", "starting_structure": "a calculated one, made by putting other elements into a structure from the Materials Project or the Crystallography Open Database and relaxing it with the learned potential PET-OMat"}, "ground_state": {"method": "r²SCAN", "program": "our DFT code", "energy_above_hull_meV_per_atom": 12, "magnetic_order": "antiferromagnetic"}, "repeats": [{"of": "an absorption spectrum", "report": ["Where the record gives no value, any figure that this repeat has for it isn't a value either.", "Optical spectrum by independent particles, in VASP with r²SCAN, on the structure that r²SCAN relaxed in our DFT code, without excitons, local fields, phonons or spin–orbit coupling. It takes from our DFT code what the highest bands add to ε₁. VASP's own direct gap at our DFT code's k-point is 0.28 eV, against 0.27 in our DFT code. VASP's spectrum is moved to the first run's gaps in HSE06, which weren't repeated here.", "It gives: photon energy at which absorption reaches 1 per μm, 1.60 eV; height of the onset of absorption above the band gap, 0.03 eV; absorption coefficient at 589 nm, 37.85 per μm; spread of the onset of absorption between polarisations, 0.47 eV; refractive index at 589 nm, 1.11.", "The following aren't converged in VASP, but are given, since they differ from our DFT code's by far more than they change between VASP's k-meshes: refractive index at 589 nm (1.10 on the coarser mesh).", "What follows moves so much on a coarser k-mesh that VASP's result doesn't count as converged, and so it is set aside: birefringence at 589 nm, 2.699 (2.756 on the coarser); electronic permittivity by independent particles, 6.91 (6.77 on the coarser); long-wave birefringence by independent particles, 0.957 (0.910 on the coarser); limiting solar efficiency of a film 500 nm thick, 29.1% (28.3% on the coarser).", "Its Kane energy, 0.13 eV, doesn't describe the edge, since other k-points absorb strongly just above the gap.", "A run of VASP's spectrum on a denser k-mesh didn't finish."]}], "notes_on_the_results": {"notes": ["Spin–orbit coupling takes much of r²SCAN's gap, so this spectrum, which lacks it, may be far from the real one.", "Every transition is moved up by 1.32 eV, which makes the least direct gap 1.60 eV, as in HSE06. The band gap in HSE06 is 1.57 eV, and without phonons nothing is absorbed between the two.", "The transition across r²SCAN's least direct gap is weak: its Kane energy 2|p|²/m is 0.13 eV, as a mean over polarisations. No transition at that point up to 3.0 eV higher has a mean Kane energy of 1 eV. But absorption is strong just above that gap, so the transition across the least direct gap doesn't describe the edge.", "Some polarisation reaches 1 per μm at 1.60 eV, and at 2.05 eV all of them do, a spread of 0.45 eV. The first polarisation lies along b and the last nearly perpendicular to the ab plane, 90° apart.", "Up to 9 eV, the mean ε₂, smoothed by 0.1 eV, has 6 peaks, of which the lowest in energy and the most prominent are 19 at 1.7 eV, 1.4 at 2.7 eV, 3.8 at 4.4 eV and 5.8 at 7.7 eV.", "Light of 589 nm lies above the direct gap, so the index there is the real part of a complex one, which we haven't tested and which can change fast with the wavelength. The mean index doesn't rise from 656 nm to 486, where it is 2.16 and 1.61, so it has no Abbe number.", "The mean indices, the absorption, its onsets and the efficiency are from n and k averaged over the three principal polarisations, whose permittivities are the eigenvalues of the complex tensor. The electronic permittivity is the mean of those eigenvalues in the static limit, and so needn't be the mean index squared. At 589 nm the three polarisations have indices of 0.12, 0.27 and 2.77, and coefficients 4πk/λ of 56, 38 and 14 per μm. The onsets that are given for single polarisations are for linear ones, which needn't be these. Where the polarisations differ much, a real film or powder can be far from their mean, depending on its grains' size and orientation. For the first polarisation, ε₁ is negative, and a flat face would reflect 94% of the light, so the coefficient says how fast light dies away inside the crystal, and not how much of a beam is absorbed. For the second polarisation, ε₁ is negative, and a flat face would reflect 78% of the light, so the coefficient says how fast light dies away inside the crystal, and not how much of a beam is absorbed. No mean absorption is given at that wavelength, since at least one polarisation both absorbs and has a negative ε₁, with a reflectance of over 90%, so its coefficient is no fair measure of its absorption. Strong transitions at lower photon energies push at least one polarisation's ε₁ near or below zero there. Local fields and those transitions' lifetimes would move and weaken that resonance, so the values at this wavelength are only rough.", "Sunlight (AM1.5G) offers 26.6 mA/cm² above the band gap of 1.57 eV, of which a film 500 nm thick on a mirror, with no reflection at its front, absorbs 24.9. With only the radiative loss of a perfect absorber with that gap, a film's efficiency would be 29.1%. That is as uncertain as the absorption near the edge.", "The shift exceeds the gap that it corrects, so the strength of the absorption near the edge is uncertain. Where that absorption is strong, the index is uncertain too, even at long wavelengths. In a magnet one shift for all transitions is crude, and those within an ion's own shell, which colour many such crystals, are missing. If p, d or f levels of Ir form a band edge, spin–orbit coupling mixes them, which can brighten a weak or forbidden transition, though not one that parity forbids, and can shrink the spread between polarisations.", "HSE06 can hold up moments and open a false gap in a compound of a 4d or 5d metal that is really a metal, as many ruthenates and molybdates are.", "The remaining notes are on the crystal's structure and ground state.", "Without a U, the gap in r²SCAN of a compound with moments on an open d shell can be several times too narrow.", "By the formula's charges, its Ir has four 5d electrons, and in an octahedron spin–orbit coupling usually leaves such an ion with no moment (J = 0). So the real crystal may well have no moments on Ir, and no order of them. In our tests K₂OsBr₆ and Ba₂YIrO₆ kept their moments even with the coupling, though both are really non-magnetic (Warzanowski et al., doi:10.1103/PhysRevB.108.125120, 2023; and Hammerath et al., arXiv:1707.06027, 2017)."]}, "run_times": {"this_property": ["Our DFT code, HSE06 single point with band energies (24 atoms, 32 k-points, bands at 5 k-points, spin-polarised): 63 s on 16 vCPUs (AMD EPYC).", "Our DFT code, r²SCAN single point with independent-particle optics (24 atoms, 500 k-points, 148 bands, k·p interpolation between the k-points, spin-polarised): 2.1 min on 16 vCPUs (Intel Xeon).", "Our DFT code, r²SCAN single point with independent-particle optics (24 atoms, 500 k-points, 1 k-point for the optics, 37 empty bands, spin-polarised): 46 s on 16 vCPUs (AMD EPYC).", "Together these used 63 vCPU-minutes."]}}